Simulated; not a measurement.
{"formula": "Rb4BiPu3Se8", "space_group": "R-3m", "property": "orbital make-up of the electronic states", "method": {"name": "r²SCAN+rVV10, with Löwdin's projections of the states", "program": "our DFT code", "known_error": "In our tests on 61 crystals, our DFT code and VASP agreed within 0.05 eV on a centre and 1 point on a share nine times in ten, but another choice of orbitals often changes a share by 10 to 60% of itself, and typically moves a centre by 0.1 eV, or by 0.3 for an early metal's d and 0.7 for a metal's p."}, "notes": ["Our DFT code projects the states on free atoms' orbitals, made orthogonal by Löwdin's method, and our own script averages over energy, so counts and shares are approximate.", "A shell's centre is the mean energy of the middle 80% of its filled states, over all its element's atoms, and its marks are the means around their 10% and 90% points. Its count includes its share of the bonds, so a formally empty shell has one too.", "Energies are from the valence-band top, and states are counted down to −12 eV, or −17 for Rb 4p, Bi 6s, Bi 6p, Pu 6d and Se 4p. A shell may have gaps between its marks, so its centre is a mean and needn't be a level. Weight in a distant band can pull a mark far out, and the centre too.", "In reality the 5f states of Pu are much changed by spin–orbit coupling and by correlation, which are left out, so their figures are only a rough guide.", "The shares of the highest filled and the lowest empty state are means over any states that are degenerate with them. Those within 0.3 eV can differ, since a flatter band nearby can outweigh that state.", "The rest of the states lies in shells that aren't named, such as most elements' outer s, or in no orbital, as between the atoms. Most metals' empty p shells aren't projected on, so their neighbours' counts and shares take in part of that weight.", "The d shell of Pu is wide enough to take in part of the neighbours' states, so its weight in the filled states can be too high.", "These states are calculated without spin–orbit coupling, which would split Bi 6p, Rb 4p and Se 4p.", "The remaining notes are on the crystal's structure and ground state.", "A partly filled 5f shell has several states in r²SCAN, and a calculation can end in one that is up to 0.1 eV per atom above the lowest, with another gap and another ranking of the magnetic orders.", "r²SCAN puts the filled 5f levels of plutonium too high and the empty ones too low, so the real gap may be much wider than r²SCAN's.", "With spin–orbit coupling a gap in r²SCAN+rVV10 is usually too narrow, so it needn't be nearer the real one than the gap without.", "r²SCAN+rVV10 can choose the wrong magnetic order, or give one to a crystal that really has none."], "caution": "The crystal's structure or ground state is in some doubt; see the notes after the results.", "structure": {"cell": {"a": 8.634, "c": 23.578}, "sites": [["Rb", "3a", 0, 0, 0], ["Rb", "9e", 0.5, 0, 0], ["Bi", "3b", 0, 0, 0.5], ["Pu", "9d", 0.5, 0, 0.5], ["Se", "6c", 0, 0, 0.2332], ["Se", "18h", 0.1655, 0.8345, 0.0997]], "relaxed_in": "r²SCAN+rVV10", "starting_structure": "a calculated one from the Alexandria database"}, "values": {"filled_shells": {"Rb 4p": {"electrons_per_atom": 6.0, "centre_eV": -11.35, "lower_mark_eV": -11.7, "upper_mark_eV": -11.2}, "Bi 6s": {"electrons_per_atom": 2.0, "centre_eV": -10.49, "lower_mark_eV": -13.5, "upper_mark_eV": -3.7}, "Bi 6p": {"electrons_per_atom": 2.2, "centre_eV": null, "lower_mark_eV": null, "upper_mark_eV": -3.0}, "Pu 6d": {"electrons_per_atom": 2.0, "centre_eV": null, "lower_mark_eV": null, "upper_mark_eV": -1.8}, "Pu 5f": {"electrons_per_atom": 5.3, "centre_eV": -0.59, "lower_mark_eV": -1.8, "upper_mark_eV": 0.0}, "Se 4p": {"electrons_per_atom": 4.7, "centre_eV": -2.34, "lower_mark_eV": -3.7, "upper_mark_eV": -1.5}}, "shares_within_0.3_eV_of_the_valence_band_top_percent": {"Pu 5f": 92, "Se 4p": 6, "Pu 6d": 1, "the rest": 1}, "shares_within_0.3_eV_of_the_conduction_band_bottom_percent": {"Pu 5f": 87, "Se 4p": 8, "Pu 6d": 3, "the rest": 2}, "shares_of_the_highest_filled_state_percent": {"Pu 5f": 99, "Se 4p": 1}, "shares_of_the_lowest_empty_state_percent": {"Pu 5f": 89, "Pu 6d": 4, "Se 4p": 4, "the rest": 2}, "other_spins_edge_below_the_valence_band_top_eV": 1.12, "other_spins_edge_above_the_conduction_band_bottom_eV": 0.66, "top_and_bottom_have_opposite_spins": false}, "ground_state": {"method": "r²SCAN+rVV10", "program": "our DFT code", "energy_above_hull_meV_per_atom": 0, "magnetic_order": "ferromagnetic", "kind_of_order_is_decided_in_this_method": false}, "notes_on_the_results": {"notes": ["Part of Bi 6p lies far down, among the s bands, which pull its lower mark down to −9.9 eV, and can pull its centre too, which comes out at −4.14 eV, so neither is given as a value.", "Part of Pu 6d lies far down, among the s bands, which pull its lower mark down to −12.6 eV, and can pull its centre too, which comes out at −4.40 eV, so neither is given as a value.", "The highest energy at which Rb 4p holds most of the states is −10.97 eV, and the next band begins 0.55 eV above that.", "The remaining notes are on the crystal's structure and ground state.", "The ground state's moments on plutonium are the spins alone, without the orbital moments that spin–orbit coupling brings. The real moments on plutonium, and their order, may be quite different, or they may vanish.", "The magnetic order is undecided, since the lowest states are too close to rank with confidence."]}, "run_times": {"this_property": ["Our DFT code, r²SCAN+rVV10 single point with density of states (16 atoms, 4×4×4 k-mesh, 8×8×8 k-mesh for the density of states, spin-polarised): 3.2 min on 16 vCPUs (Intel Xeon)."]}}